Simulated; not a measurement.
{"formula": "LaInWO6", "space_group": "P-31c", "property": "surface energy and band edges", "of": {"face": "(1 0 -1 0)", "termination": "half a plane of La, with 2 O at 0.15 Å beneath it as cut"}, "method": {"name": "r²SCAN on a slab", "program": "dft"}, "notes": ["The cut leaves half of one plane on each side, and a face that ends in a whole plane can have very different values.", "The cut breaks 10.9 La–O (2.46 Å) and 7.3 In–O (2.15 Å) bonds per nm², for the two new faces together.", "The slab is bare and stoichiometric. A learned potential (PET-OMat) chose its cut and starting positions, from which r²SCAN relaxed it.", "The values leave out spin–orbit coupling.", "The remaining notes are on the crystal's structure and ground state.", "In a wide-gap oxide of Ti, V, Nb, Ta, Mo or W, the gap in r²SCAN is typically 0 to 15% below the measured edge of absorption, by our tests."], "caution": "Some of these results are doubtful; see the notes after them.", "structure": {"cell": {"a": 5.408, "c": 10.158}, "sites": [["La", "2b", 0, 0, 0], ["In", "2c", "1/3", "2/3", 0.25], ["W", "2d", "2/3", "1/3", 0.25], ["O", "12i", 0.0318, 0.3835, 0.6419]], "relaxed_in": "r²SCAN", "starting_structure": "a calculated one from the Alexandria database", "slab": {"atoms": 54, "thickness_A": 14.0, "surface_cell": {"a": 5.41, "b": 10.16, "gamma": 90.0}}}, "values": {"surface_energy_J_per_m2": null, "ionisation_energy_eV": null, "electron_affinity_eV": null}, "ground_state": {"method": "r²SCAN", "program": "dft", "energy_above_hull_meV_per_atom": 97, "magnetic_order": "none"}, "notes_on_the_results": {"notes": ["More than 3.5 Å below the face, neighbouring atoms move 0.5 Å against each other as the slab relaxes, so it may no longer be a piece of this crystal. So its figures are unreliable, and none is given as a value."], "on_the_method": {"known_error": "None applies, since it gives no value."}}, "run_times": {"this_property": ["The learned potential PET-OMat, first guess at the structure, which DFT may not use (18 atoms): 7 s on 4 vCPUs (AMD EPYC).", "The learned potential PET-OMat, screening and relaxations of candidate slabs, 3 runs (at most 128 atoms): from 2.4 min (1 face) to 9.7 min (14 faces) on 16 vCPUs, summing to 15 min.", "r²SCAN relaxation in a fixed cell, 6 runs (6 k-points, cell with vacuum): from 37 s (54 atoms, 9 steps) to 2.4 min (72 atoms, 13 steps) on 16 vCPUs (Intel Xeon), summing to 7.0 min.", "r²SCAN single point, 9 runs: from 15 s (54 atoms, 6 k-points, cell with vacuum) to 64 s (90 atoms, 8 k-points, cell with vacuum) on 16 vCPUs, summing to 5.0 min.", "r²SCAN single point, 2 runs (18 atoms): 22 s (56 k-points) and 27 s (48 k-points) on 4 vCPUs (Intel Xeon).", "r²SCAN single point with band energies, 2 runs (90 atoms, 8 k-points, bands at 22 k-points, cell with vacuum): 98 s to 2.4 min each on 16 vCPUs (Intel Xeon).", "r²SCAN single point with band energies (18 atoms, 32 k-points, bands at 1 k-point): 12 s on 4 vCPUs (Intel Xeon).", "HSE06 single point with band energies (18 atoms, 32 k-points, bands at 1 k-point): 25 s on 16 vCPUs (AMD EPYC).", "HSE06 single point, 2 runs (54 atoms, cell with vacuum): 89 s (3 k-points) and 2.5 min (6 k-points) on 16 vCPUs (Intel Xeon).", "Together these used 9.6 vCPU-hours.", "These runs were for 4 cuts of its faces together."]}}